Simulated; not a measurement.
{"material": "amorphous Si₇₀N₁₃O₉H₈ at 2.172 g/cm³", "nominal_atomic_percent": {"H": 8.0, "N": 13.0, "O": 9.0, "Si": 70.0}, "how_its_cells_were_made": "Learned potentials (NEPs) cooled 6 melts of about 105 atoms (starting temperature 3100 to 3500 K) at 6.9 to 31 K/ps, at the stated density. Of several coolings of each, the amorphous one of lowest energy was annealed by the learned potential PET-MAD. The amorphous ones were 6 from NEP89. VASP, in r²SCAN+rVV10 without spin, then relaxed each glass's atoms at 0 K. Springs hindered gas molecules from forming while it was hot, and O from bonding to C or H. The density is an input. So fast a quench leaves far more dangling bonds than a real film has, and the composition may really crystallise or unmix.", "cells": 6, "density": {"method": "It's an input.", "g_per_cm3": 2.17}, "pressure": {"method": "The static pressure at that density, in r²SCAN+rVV10 by our DFT code.", "known_error": "It was within 1.5 GPa of VASP's in 19 films. It depends on the quench, and isn't a prediction of a deposited film's stress.", "gpa": -2.6}, "thermal_conductivity": {"method": "Calculated by the harmonic theory of Allen and Feldman, in r²SCAN+rVV10 without spin, by our plane-wave PAW DFT code. That relaxed each cell's atoms again at its volume, to 0.003 eV/Å, and found its force constants by perturbation theory, at 500 eV and the k-point (¼, ¼, ¼). They were interpolated to 4×4×4 wavevectors, with the long-ranged forces of the Born charges. Those forces are left out in cells 1, 2, 5 and 6, where the filled and empty levels at that k-point, which may be a defect's, lie within 0.5 eV, and the levels there are smeared by 0.05 eV. A mode's diffusivity sums its couplings to the others by the heat flux, and we gave that sum's delta function a Gaussian's standard deviation of 1.2 meV, which is four spacings of the lower half of the modes. The modes have Bose–Einstein statistics, and the structure is frozen at every temperature. Anharmonicity, the long free paths of sound waves, any electrons' heat and a film's interfaces are left out.", "known_error": "It failed its check, and can read far too low. For 17 films of silicon nitride, silicon and carbon at room temperature, it gave a median 0.7 of the measured value, and 0.4 to 1.0 for eight in ten. It told them apart no better than one constant does. Hydrogenated silicon came out at a third of the measured value, and a bulk diamond-like carbon at under a tenth. Three carbon films read 0.8 to 1.5 at room temperature, and 0.4 to 0.9 at 100 K.", "numerical_tests": "In tests on ten networks' cells, more k-points moved the value at 300 K by 1% or less, and the Born charges' forces by up to 3%. Twice the atoms raised silicon's by 11%. VASP's force constants, with our own sum, agreed within about 1% in one cell.", "cautions": ["Some of these results are doubtful; see the notes after them."], "at_300_k_w_per_m_k": 0.611, "its_standard_error_over_the_cells": 0.007, "by_cell_at_300_k_w_per_m_k": {"1": 0.614, "2": 0.612, "3": 0.608, "4": 0.633, "5": 0.615, "6": 0.583}, "thermal_diffusivity_at_300_k_mm2_per_s": 0.369, "by_temperature_w_per_m_k": {"100 K": 0.358, "150 K": 0.475, "200 K": 0.544, "250 K": 0.585, "300 K": 0.611, "400 K": 0.64, "500 K": 0.655, "600 K": 0.664}, "notes_on_the_results": {"cautions": ["In cells 2, 4 and 5, halving or doubling the Gaussian changes the value at 100 K by 12 to 14%."]}}, "minimum_thermal_conductivity": {"method": "Cahill and Pohl's formula, for comparison, with the speeds of sound from Voigt's averages of VASP's r²SCAN+rVV10 elastic constants. For those a learned potential proposed how the ions follow a strain.", "known_error": "For 17 films, the value at 300 K was a median 0.75 of the measured one, and 0.55 to 1.5 for eight in ten. It told them apart no better than one constant does.", "longitudinal_and_transverse_speeds_km_per_s": [7.01, 4.24], "at_300_k_w_per_m_k": 1.1, "at_high_temperature_w_per_m_k": 1.3}, "thermodynamics": {"method": "Our harmonic sums over the same r²SCAN+rVV10 modes of our DFT code, at constant volume.", "known_error": "They weren't checked against measurements. They leave out anharmonicity, expansion, the glass transition and the configurational entropy.", "heat_capacity_j_per_g_k": {"100 K": 0.286, "150 K": 0.457, "200 K": 0.589, "250 K": 0.688, "300 K": 0.762, "400 K": 0.861, "500 K": 0.92, "600 K": 0.959}, "vibrational_entropy_at_300_k_j_per_k_and_mole_of_atoms": 17.0, "zero_point_energy_mev_per_atom": 85.2}, "vibrations": {"method": "Our sums over the same harmonic r²SCAN+rVV10 modes and Allen–Feldman diffusivities of our DFT code, with the cells pooled. A participation ratio is 1 where all atoms share a mode's energy equally.", "known_error": "They weren't checked against measurements. In four cells of various glasses, VASP's wavenumbers agreed within about 5 cm⁻¹ (root mean square). So small a cell describes the lowest band poorly, and overstates a localised mode's participation ratio.", "columns": ["per cent of the modes", "their mean diffusivity in mm²/s", "per cent of the conductivity at 300 K", "their mean participation ratio at Γ", "per cent of the infrared intensity at Γ, by the Born charges of cells 3 and 4"], "by_wavenumber_per_cm": {"0 to 100": [4.4, 1.187, 19.8, 0.37, 0.3], "100 to 200": [18.8, 0.545, 37.8, 0.44, 1.3], "200 to 300": [14.3, 0.427, 21.0, 0.45, 1.9], "300 to 400": [16.6, 0.276, 14.0, 0.41, 3.7], "400 to 500": [17.2, 0.13, 6.0, 0.29, 7.5], "500 to 600": [6.8, 0.042, 0.7, 0.13, 3.9], "600 to 700": [4.3, 0.028, 0.2, 0.06, 7.7], "700 to 800": [4.6, 0.026, 0.2, 0.07, 15.6], "800 to 900": [4.2, 0.026, 0.1, 0.07, 23.5], "900 to 1000": [3.8, 0.023, 0.1, 0.07, 15.5], "1000 to 1100": [1.6, 0.015, 0.0, 0.05, 13.6], "1100 to 1200": [0.8, 0.007, 0.0, 0.03, 2.1], "1900 to 2000": [0.1, 0.0, 0.0, 0.01, 0.0], "2000 to 2100": [0.3, 0.0, 0.0, 0.01, 0.2], "2100 to 2200": [1.5, 0.001, 0.0, 0.01, 2.4], "2200 to 2300": [0.5, 0.0, 0.0, 0.01, 0.8], "3400 to 3500": [0.2, 0.0, 0.0, 0.01, 0.1], "3500 to 3600": [0.1, 0.0, 0.0, 0.01, 0.0]}}, "run_times": ["r²SCAN+rVV10 relaxation, perturbation theory and Allen–Feldman sums in our DFT code, 4 runs (103 to 107 atoms): 741 to 1,666 s each on 16 vCPUs (AMD EPYC).", "r²SCAN+rVV10 relaxation, perturbation theory with a field and Allen–Feldman sums in our DFT code, 2 runs (104 to 106 atoms): 916 to 1,960 s each on 16 vCPUs (AMD EPYC)."]}